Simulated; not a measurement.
{"formula": "BaSr2SnS4", "space_group": "Imma", "property": "Bader charges", "method": {"name": "r²SCAN+rVV10, with Bader's analysis of the density", "program": "our DFT code", "known_error": "In our tests on over 100 crystals, our DFT code's and VASP's mean charges of an element differed by 0.01 e in the median, and by about 0.3 e at most, in perchlorates, where our DFT code's match a calculation with all the electrons."}, "notes": ["Sites are numbered by element in the order of the structure's list, and are given only where an element's atoms differ by 0.05 e or more.", "A Bader charge is not an oxidation state: in a salt it's usually smaller, and in an alloy it also counts how the atoms share the space.", "Our own script averages the atoms' charges, and gives any maximum of the density on a bond between two like atoms of a non-metal or metalloid to those atoms.", "The values leave out spin–orbit coupling.", "The remaining notes are on the crystal's structure and ground state.", "The gap in r²SCAN+rVV10 is typically 20 to 30% too narrow, by our tests."], "values": {"mean_charges_e": {"Ba": 1.44, "Sr": 1.52, "Sn": 1.04, "S": -1.38}, "charges_of_unlike_sites_e": {"S1": -1.41, "S2": -1.35}, "mean_basin_volumes_Å3": {"Ba": 25.9, "Sr": 19.0, "Sn": 25.0, "S": 33.8}}, "structure": {"cell": {"a": 8.586, "b": 8.603, "c": 12.142}, "sites": [["Ba", "4c", 0.25, 0.25, 0.25], ["Sr", "4a", 0, 0, 0], ["Sr", "4d", 0.25, 0.25, 0.75], ["Sn", "4b", 0, 0, 0.5], ["S", "8h", 0, 0.0102, 0.7491], ["S", "8i", 0.2484, 0.25, 0.505]], "relaxed_in": "r²SCAN+rVV10", "starting_structure": "a calculated one from the Alexandria database"}, "ground_state": {"method": "r²SCAN+rVV10", "program": "our DFT code", "energy_above_hull_meV_per_atom": 86, "magnetic_order": "none"}, "run_times": {"this_property": ["Our DFT code, r²SCAN+rVV10 single point with Bader charges (16 atoms, 108 k-points): 14 s on 16 vCPUs (AMD EPYC)."]}}